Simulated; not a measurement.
{"material": "amorphous Si₃₉Ge₃₁Te₃₀", "family": "selector and phase-change alloys", "design": {"base": "Ge", "second": "Si", "second_percent": 39, "third": "Te", "third_percent": 30, "fourth": null, "fourth_percent": 0}, "nominal_atomic_percent": {"Ge": 31.0, "Si": 39.0, "Te": 30.0}, "method": "One cell of this glass, which learned potentials quenched from the melt and DFT then relaxed. One cell's values scatter about the glass's. The melts were cooled under a load, which was chosen to bring six trial glasses near their measured densities. So fast a quench leaves more disorder than a real glass has, and the composition may really crystallise or unmix. VASP then calculated the cells in r²SCAN+rVV10 at one k-point, without spin. A cell counts as relaxed if no force is over 0.15 eV/Å. A learned potential proposes how the ions follow a strain or a field, and directions in which it slides are pinned. That can leave one cell's modulus a fifth too high. The moduli are Voigt's averages, an upper bound. Neighbours are counted within 0.4 Å of the sum of their covalent radii but not across four-membered rings, and their means are over the atoms. The mean bond length averages each kind of bond's median. The formation energy is from the elements' crystals and molecules, whose runs had their own cutoff and k-meshes, with no correction. The electrons' responses are plain r²SCAN's. The spectrum is of independent electrons on a finer mesh, with the empty bands raised by HSE06's shift. Tauc's line is fitted where α is 100,000 to 400,000 per cm. The index is at 1550 nm, from that spectrum alone. The index leaves out the defects' absorption, below the Tauc gap or under 0.25 eV in r²SCAN. A nearly gapless cell's index can be a fifth from the others'.", "check_against_measurements": {"summary": "Against measurements on chalcogenide films and glasses, this method's mean error, and its root-mean-square error in a change, were: density 3% low and 4% (32 cases, and 1 with no value); Young's modulus 14% low and 20% (32 cases); index 7% high and 11% (18 cases); dielectric constant κ 4% high and 24% (8 cases, and 2 with no value); Tauc gap 22% low and 29% (27 cases). Over amorphous materials of all sorts, they were 1% high and 2% for 50 bond lengths, and 1% high and 13% for 53 coordination numbers. Between like materials the Tauc gap did no better than predicting no change. There were too few cases to judge dielectric constant κ. No formation energy or thermal conductivity was compared.", "properties": {"density": {"bar": "met", "least_change_taken_as_resolved": "10%"}, "Young's modulus": {"bar": "missed, with an error in a change of 20%, against a bar of 13% and 44% for predicting no change", "least_change_taken_as_resolved": "22%"}, "refractive index": {"bar": "missed, with an error in a change of 11%, against a bar of 3.5% and 22% for predicting no change", "least_change_taken_as_resolved": "13%"}, "mean bond length": {"bar": "missed, with an error in a change of 2.7% among films, against a bar of 2% and 22% for predicting no change", "least_change_taken_as_resolved": "4%"}, "mean coordination number": {"bar": "missed, with an error in a change of 13% (15% among films), against a bar of 10% and 69% for predicting no change", "least_change_taken_as_resolved": "17%"}}, "failed": {"Tauc gap, between like materials": "an error in a change of 29%, against a bar of 9% and 24% for predicting no change"}}, "atoms_in_the_cell": {"Ge": 31, "Si": 39, "Te": 30}, "density_g_per_cm3": 4.529, "youngs_modulus_gpa": 61.827, "mean_coordination": 3.36, "mean_bond_length_angstrom": 2.49, "formation_energy_ev_per_atom": 0.13, "static_dielectric_constant": 19.799, "refractive_index": 4.468, "tauc_gap_ev": 0.65, "bulk_modulus_gpa": 38.601, "shear_modulus_gpa": 25.071, "electronic_dielectric_constant": 15.516, "hse06_gap_between_levels_at_gamma_ev": 0.766, "failures": [], "structure_from_the_learned_potential": {"cubic_cell_side_angstrom": 13.837, "positions_angstrom": {"Ge": [[12.57, 11.451, 0.856], [1.724, 3.61, 7.688], [1.957, 1.109, 8.103], [1.846, 4.744, 1.273], [0.891, 3.446, 13.053], [3.53, 4.099, 9.688], [11.885, 6.817, 10.942], [4.022, 10.307, 7.535], [4.233, 8.176, 6.221], [0.844, 12.833, 7.275], [8.949, 9.59, 10.518], [4.972, 1.412, 3.164], [5.444, 9.789, 9.437], [4.08, 13.373, 0.134], [7.4, 7.888, 0.255], [9.562, 3.727, 10.145], [10.672, 9.328, 8.827], [3.592, 7.728, 12.252], [0.447, 7.522, 4.457], [4.056, 10.077, 11.48], [12.36, 12.959, 8.303], [7.07, 12.704, 11.725], [7.989, 7.405, 11.275], [11.651, 4.484, 5.033], [0.524, 9.072, 7.827], [7.015, 10.539, 0.462], [3.327, 1.449, 5.01], [6.148, 1.788, 6.925], [2.446, 0.817, 10.494], [9.721, 13.767, 0.596], [6.963, 1.314, 4.564]], "Si": [[12.156, 13.751, 0.142], [5.387, 2.976, 1.32], [1.916, 10.927, 8.428], [4.173, 0.46, 7.175], [8.279, 12.309, 7.961], [3.042, 2.753, 11.789], [4.538, 6.119, 10.715], [8.637, 2.754, 3.693], [6.137, 7.448, 9.654], [0.183, 9.494, 11.543], [9.871, 13.3, 2.935], [4.758, 12.206, 6.282], [10.265, 10.932, 11.92], [1.148, 12.985, 11.607], [4.172, 4.924, 1.88], [1.231, 7.615, 12.592], [3.613, 11.979, 4.222], [8.585, 1.906, 13.633], [7.204, 2.971, 10.358], [6.584, 11.591, 2.596], [12.153, 9.993, 12.866], [4.715, 12.996, 2.411], [7.366, 11.209, 9.814], [7.093, 11.883, 6.039], [5.731, 3.595, 8.591], [12.838, 8.686, 9.673], [9.707, 6.142, 10.044], [2.507, 3.694, 5.258], [1.726, 13.076, 0.033], [6.149, 9.543, 3.708], [5.286, 11.583, 12.902], [1.869, 10.933, 10.79], [12.772, 13.814, 11.726], [7.847, 12.94, 4.082], [6.887, 1.301, 12.032], [8.739, 11.901, 13.325], [7.754, 3.283, 1.541], [11.517, 2.841, 8.792], [4.815, 1.778, 13.148]], "Te": [[4.489, 5.156, 4.414], [1.453, 13.324, 4.63], [0.356, 1.056, 1.215], [3.53, 9.421, 3.842], [13.272, 2.174, 10.533], [13.526, 10.009, 5.564], [1.258, 10.94, 1.273], [10.566, 11.316, 7.018], [11.613, 1.204, 6.886], [6.466, 5.856, 7.66], [0.644, 4.107, 3.586], [10.962, 1.713, 3.414], [10.432, 3.349, 12.599], [11.688, 7.049, 4.464], [11.221, 7.71, 13.364], [6.305, 4.788, 12.07], [4.758, 7.321, 0.777], [10.589, 13.156, 10.652], [8.861, 5.49, 1.071], [1.846, 6.998, 6.984], [8.2, 0.957, 8.312], [7.32, 9.377, 5.965], [0.496, 5.634, 11.207], [0.871, 7.186, 1.229], [12.928, 4.756, 7.764], [7.492, 7.466, 3.03], [4.672, 13.51, 9.812], [11.16, 11.134, 3.034], [10.096, 7.046, 7.683], [8.923, 4.57, 5.358]]}}, "structure_relaxed_by_dft": {"cubic_cell_side_angstrom": 13.805, "positions_angstrom": {"Ge": [[12.538, 11.49, 0.905], [1.748, 3.546, 7.699], [1.968, 1.008, 8.099], [1.805, 4.716, 1.319], [0.843, 3.453, 13.032], [3.51, 4.036, 9.697], [11.855, 6.835, 11.005], [3.99, 10.273, 7.475], [4.259, 8.161, 6.181], [0.796, 12.766, 7.205], [8.922, 9.587, 10.543], [4.951, 1.465, 3.135], [5.415, 9.758, 9.401], [4.061, 13.373, 0.108], [7.252, 8.104, 0.107], [9.57, 3.672, 10.214], [10.629, 9.326, 8.842], [3.495, 7.708, 12.237], [0.518, 7.486, 4.547], [4.035, 10.036, 11.459], [12.337, 13.022, 8.233], [7.075, 12.702, 11.7], [7.943, 7.451, 11.319], [11.525, 4.561, 5.008], [0.5, 9.058, 7.805], [6.925, 10.598, 0.449], [3.302, 1.437, 4.946], [6.127, 1.769, 6.979], [2.439, 0.784, 10.484], [9.691, 13.701, 0.646], [6.899, 1.355, 4.605]], "Si": [[12.109, 13.76, 0.127], [5.395, 3.006, 1.267], [1.893, 10.912, 8.411], [4.154, 0.449, 7.08], [8.236, 12.223, 7.897], [3.019, 2.724, 11.783], [4.448, 6.072, 10.724], [8.562, 2.777, 3.686], [6.05, 7.408, 9.696], [0.173, 9.492, 11.543], [9.841, 13.316, 2.986], [4.744, 12.159, 6.207], [10.254, 10.882, 11.944], [1.108, 12.929, 11.56], [4.159, 4.907, 1.891], [1.155, 7.607, 12.619], [3.581, 11.94, 4.17], [8.582, 1.848, 13.617], [7.191, 3.045, 10.454], [6.527, 11.608, 2.605], [12.154, 10.02, 12.894], [4.678, 13.013, 2.394], [7.341, 11.174, 9.796], [7.055, 11.746, 5.957], [5.732, 3.574, 8.663], [12.778, 8.671, 9.689], [9.699, 6.082, 10.204], [2.549, 3.697, 5.283], [1.723, 13.064, 0.002], [6.153, 9.416, 3.419], [5.247, 11.602, 12.81], [1.879, 10.898, 10.755], [12.692, 13.741, 11.667], [7.787, 12.948, 4.09], [6.904, 1.292, 12.014], [8.72, 11.858, 13.301], [7.754, 3.249, 1.515], [11.526, 2.877, 8.76], [4.819, 1.784, 13.101]], "Te": [[4.595, 5.061, 4.407], [1.42, 13.314, 4.535], [0.405, 1.12, 1.171], [3.509, 9.381, 3.789], [13.283, 2.091, 10.444], [13.61, 10.029, 5.499], [1.27, 10.928, 1.262], [10.531, 11.251, 6.999], [11.656, 1.319, 6.776], [6.43, 5.849, 7.71], [0.632, 4.172, 3.698], [10.923, 1.811, 3.362], [10.568, 3.078, 12.571], [11.672, 7.137, 4.573], [11.181, 7.756, 13.435], [6.179, 4.813, 12.152], [4.68, 7.322, 0.749], [10.496, 13.088, 10.649], [9.191, 5.241, 0.956], [1.883, 6.958, 7.13], [8.23, 0.91, 8.263], [7.364, 9.244, 5.704], [0.503, 5.704, 11.09], [0.799, 7.177, 1.274], [12.996, 4.772, 7.787], [7.898, 7.252, 2.559], [4.597, 13.29, 9.845], [11.103, 11.141, 3.074], [10.013, 6.968, 7.819], [8.801, 4.725, 5.225]]}}, "run_times": ["melt and quench on a learned NEP in LAMMPS, and an anneal on PET-MAD-S 1.6, 6 runs (100 atoms): 1,084 to 1,669 s each on 4 vCPUs (AMD EPYC).", "r²SCAN+rVV10 relaxation in VASP, 6 runs (100 atoms): 449 to 888 s each on 16 vCPUs (AMD EPYC, Intel Xeon).", "r²SCAN response to a field in VASP, 4 runs (100 atoms): 2,193 to 2,704 s each on 16 vCPUs (AMD EPYC).", "r²SCAN+rVV10 force constants in VASP, 4 runs (100 atoms): 330 to 732 s each on 16 vCPUs (AMD EPYC, Intel Xeon).", "r²SCAN+rVV10 elastic constants in VASP, 6 runs (100 atoms): 558 to 987 s each on 16 vCPUs (AMD EPYC, Intel Xeon).", "HSE06 levels in VASP, 4 runs (100 atoms): 73 to 186 s each on 16 vCPUs (AMD EPYC, Intel Xeon).", "r²SCAN optical spectrum in VASP, 4 runs (100 atoms): 384 to 585 s each on 16 vCPUs (AMD EPYC)."]}